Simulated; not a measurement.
{"formula": "InTeI", "space_group": "P2_1/c", "property": "electronic permittivity and Born charges", "method": {"name": "HSE06 perturbation theory, with the ions held, on the structure from r²SCAN+rVV10", "program": "dft", "known_error": "In our tests of HSE06 on 19 crystals without moments, the electronic permittivity was typically 2% from the measured one, and at worst 35% too low."}, "notes": ["The indices and the reflectance, at normal incidence, hold well below the gap and above the vibrations, and the polarisability is by Clausius and Mossotti's relation. A single permittivity is a mean over directions, and the single index and the reflectance follow from the mean electronic permittivity. The principal indices are listed lowest first, and the birefringence is their spread.", "Tensors have x along a and y in the plane of a and b, and a Born tensor is that of the atom at its site's listed position, with a row for each direction of the field.", "The structure's stability wasn't tested in HSE06.", "The values leave out spin–orbit coupling.", "The remaining notes are on the crystal's structure and ground state.", "The gap in r²SCAN+rVV10 is typically 20 to 30% too narrow, by our tests.", "With spin–orbit coupling a gap in r²SCAN+rVV10 is usually too narrow, so it needn't be nearer the real one than the gap without."], "caution": "Some of these results are doubtful; see the notes after them.", "structure": {"cell": {"a": 8.061, "b": 7.739, "c": 8.412, "beta": 116.94}, "sites": [["In", "4e", 0.0327, 0.1957, 0.3874], ["Te", "4e", 0.1921, 0.6384, 0.9348], ["I", "4e", 0.3362, 0.1101, 0.1004]], "relaxed_in": "r²SCAN+rVV10", "starting_structure": "a measured one from the Crystallography Open Database"}, "values": {"electronic_permittivity": 6.01, "refractive_index": 2.45, "principal_refractive_indices": [2.218, 2.515, 2.607], "birefringence": 0.389, "reflectance_below_the_gap": 0.177, "electronic_polarisability_Å3_per_formula_unit": 17.5, "electronic_permittivity_tensor": [[5.09, 0, -0.46], [0, 6.79, 0], [-0.46, 0, 6.16]], "born_charges_e": [{"site": "In", "mean": 2.55, "tensor": [[1.84, 0.52, -0.44], [-0.03, 3.0, -0.47], [-0.52, -0.08, 2.8]]}, {"site": "Te", "mean": -1.24, "tensor": [[-0.75, -0.11, 0.63], [-0.19, -1.37, 0.51], [0.76, 0.7, -1.59]]}, {"site": "I", "mean": -1.31, "tensor": [[-1.09, 0.14, -0.18], [0.28, -1.64, 0.34], [-0.24, 0.43, -1.21]]}]}, "ground_state": {"method": "r²SCAN+rVV10", "program": "dft", "energy_above_hull_meV_per_atom": 0, "magnetic_order": "none"}, "notes_on_the_results": {"notes": ["Those differ slightly, which adds to the error of any difference between the runs, and can by itself fail a check.", "The field's first k-mesh was too coarse, so HSE06's response is from a finer one.", "Light that passes straight through the layers has indices of 2.510 and 2.607, which differ by 0.096."]}, "run_times": {"this_property": ["HSE06 single point (12 atoms, 12 k-points): 19 s on 16 vCPUs (Intel Xeon).", "HSE06 DFPT permittivity and Born charges with their ground state (12 atoms, 12 k-points): 7.7 min on 32 vCPUs (Intel Xeon).", "r²SCAN DFPT permittivity and Born charges with their ground state (12 atoms, 12 k-points): 69 s on 16 vCPUs (Intel Xeon).", "r²SCAN DFPT permittivity and Born charges with their ground state (12 atoms, 32 k-points, 120-point k-mesh for the density and further k-points of its own for the field's response): 94 s on 16 vCPUs (AMD EPYC).", "HSE06 DFPT permittivity and Born charges with their ground state (12 atoms, 36 k-points, further k-points of its own for the field's response): 3.1 min on 32 vCPUs (Intel Xeon).", "Together these used 6.6 vCPU-hours."]}}